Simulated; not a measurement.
{"formula": "BaAl2", "space_group": "Fd-3m", "property": "surface energy and work function", "of": {"face": "(1 1 0)", "termination": "half a plane of Al, with BaAl at 1.50 Å beneath it as cut"}, "method": {"name": "r²SCAN on a slab", "program": "dft", "known_error": "In our r²SCAN tests, work functions were 0.2 eV too low on average and up to 0.7 (37 faces of 16 crystals), and five elements' mean surface energies within 21% of measurement; compounds' are untested."}, "notes": ["The surface stress is rough: in our test on one face of a metal, it went from 0.8 to 1.9 N/m with the mesh and the thickness.", "The cut leaves half of one plane on each side, and a face that ends in a whole plane can have very different values.", "The cut breaks 27.4 Ba–Al (3.53 Å), 11.7 Al–Al (3.01 Å) and 3.9 Ba–Ba (3.68 Å) bonds per nm², for the two new faces together.", "The slab is bare and stoichiometric. A learned potential (PET-OMat) chose its cut and starting positions, from which r²SCAN relaxed it. A reconstruction may have been missed, and no other thickness was tried.", "The remaining notes are on the crystal's structure and ground state.", "A real form can lie above another if it is made at high pressure or temperature. DFT can also misrank two forms, as r²SCAN puts rutile above anatase, and hcp Co above bcc."], "caution": "Some of these results are doubtful; see the notes after them.", "values": {"surface_energy_J_per_m2": 0.55, "work_function_eV": 3.18, "tensile_surface_stress_averaged_over_directions_N_per_m": -0.4, "outer_atoms_move_out_from_slab_middle_A": {"Al": {"least": -1.38, "greatest": -0.25}}}, "structure": {"origin_choice": 2, "cell": {"a": 8.505}, "sites": [["Ba", "8a", 0.125, 0.125, 0.125], ["Al", "16d", 0.5, 0.5, 0.5]], "relaxed_in": "r²SCAN", "starting_structure": "a calculated one from the Materials Project", "slab": {"atoms": 60, "thickness_A": 15.0, "surface_cell": {"a": 8.51, "b": 12.03, "gamma": 90.0}}}, "ground_state": {"method": "r²SCAN", "program": "dft", "energy_above_hull_meV_per_atom": 59, "magnetic_order": "none"}, "notes_on_the_results": {"notes": ["Relaxing moves Al atoms by up to 2.0 Å, so the values are of a face that has rearranged, and may no longer end as it was cut.", "The remaining notes are on the crystal's structure and ground state.", "Another structure of this formula, one built by analogy with a form of SrAl₂, in space group P4/nmm, lies 54 meV per atom below the crystal."]}, "run_times": {"this_property": ["The learned potential PET-OMat, first guess at the structure, which DFT may not use (6 atoms): 11 s on 4 vCPUs (AMD EPYC).", "The learned potential PET-OMat, screening and relaxations of candidate slabs, 3 runs (at most 112 atoms): from 42 s (1 face) to 3.1 min (7 faces) on 16 vCPUs (AMD EPYC), summing to 4.6 min.", "r²SCAN relaxation in a fixed cell, 3 runs (cell with vacuum): from 45 s (36 atoms, 24 k-points, 6 steps) to 98 s (72 atoms, 9 k-points, 6 steps) on 16 vCPUs (AMD EPYC), summing to 3.4 min.", "r²SCAN single point, 6 runs: from 26 s (12 atoms, 756 k-points) to 95 s (72 atoms, 25 k-points, cell with vacuum) on 16 vCPUs (AMD EPYC), summing to 4.8 min.", "Together these used 3.4 vCPU-hours.", "These runs were for 3 cuts of its faces together."]}}